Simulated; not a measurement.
{"formula": "V12AlSn3", "space_group": "Pmmm", "property": "Mössbauer parameters", "of": {"nucleus": "119Sn"}, "method": {"name": "r²SCAN", "program": "dft", "known_error": "In our tests its isomer shifts missed 27 measured ones by 0.12 mm/s on average, and its splittings were typically a quarter off, and too large for tin(II)."}, "notes": ["The parameters are for atoms at rest. Velocities are for the γ ray of 23.87 keV. The splitting has the sign of eQVzz, for the excited level's tabulated quadrupole moment Q of −132 mb (Stone, IAEA, INDC(NDS)-0833, 2021). A site's number counts its element's sites in the structure's order.", "The hyperfine field rests on the calculated magnetic order, leaves out its orbital and dipolar parts, and isn't given as a value. At Sb in Pd₂MnSb it was 15% too large (Phys. Rev. C 13, OSTI 7362589).", "The isomer shift is against CaSnO₃ or SnO₂, from the density at the nucleus by a straight line that is fitted to the measured shifts of 27 sites. How well it ranks similar crystals hasn't been tested.", "Spin–orbit coupling is left out, which can move the gradients at and beside Sn. In our tests it moved some heavy elements' by next to nothing, and Bi's in Bi₂Se₃ by over half.", "The gradients are those of the magnetic state, whose order, uneven filling of the orbitals or slight distortion can give a site a gradient or an asymmetry that the structure's symmetry forbids.", "Where the asymmetry is near 1, the signs and Vzz's axis say little.", "The remaining notes are on the crystal's structure and ground state.", "r²SCAN can give a metal moments that are too large, or that the real one lacks, and can choose the wrong order."], "caution": "The crystal's structure or ground state is in some doubt; see the notes after the results.", "values": {"sites": {"Sn1": {"isomer_shift_mm_per_s": 1.45, "quadrupole_splitting_mm_per_s": -0.32, "Vzz_1e21_V_per_m2": 3.78, "asymmetry": 0.18, "Vzz_axis": "at 84° to its shortest bond (to V)", "contact_hyperfine_field_T": null}, "Sn2": {"isomer_shift_mm_per_s": 1.46, "quadrupole_splitting_mm_per_s": -0.08, "Vzz_1e21_V_per_m2": 0.86, "asymmetry": 0.82, "Vzz_axis": "at 77° to its shortest bond (to V)", "contact_hyperfine_field_T": null}}, "mean_isomer_shift_mm_per_s": 1.46}, "structure": {"cell": {"a": 4.977, "b": 4.968, "c": 9.978}, "sites": [["V", "2i", 0.2599, 0, 0], ["V", "2j", 0.2477, 0, 0.5], ["V", "2r", 0, 0.5, 0.1202], ["V", "2r", 0, 0.5, 0.375], ["V", "4v", 0.5, 0.2531, 0.2424], ["Al", "1f", 0.5, 0.5, 0], ["Sn", "1h", 0.5, 0.5, 0.5], ["Sn", "2q", 0, 0, 0.2489]], "relaxed_in": "r²SCAN", "starting_structure": "a calculated one from the Materials Project"}, "ground_state": {"method": "r²SCAN", "program": "dft", "energy_above_hull_meV_per_atom": 33, "magnetic_order": "antiferromagnetic"}, "notes_on_the_results": {"notes": ["At Sn1 the calculation gives a contact hyperfine field of zero.", "At Sn2 the calculation gives a contact hyperfine field of size 0.2 T.", "By Löwdin's projections, Sn1's valence shell holds 1.35 s and 3.45 p electrons, of which the p orbital along the axis of Vzz holds 1.14 electrons, and the two across it 1.15 each on average; Sn2's valence shell holds 1.35 s and 3.45 p electrons, of which the p orbital along the axis of Vzz holds 1.15 electrons, and the two across it 1.15 each on average. These counts move charge from anions to cations, so they compare only between sites with like neighbours, and to about 0.03 electron. In our tests an imbalance of under 0.2 electron followed the gradient poorly. In a few test crystals an s electron was worth about +3.6 mm/s of shift, and a p electron −0.4.", "The remaining notes are on the crystal's structure and ground state.", "In its magnetic order, a distortion strains the crystal by up to 0.2% and shifts atoms by up to 0.07 Å, which is averaged out in the structure that is given."]}, "run_times": {"this_property": ["r²SCAN single point with electric field gradients, 2 runs (16 atoms, spin-polarised): 6.1 min (360 k-points) and 6.7 min (784 k-points) on 16 vCPUs.", "r²SCAN single point (16 atoms, 360 k-points, spin-polarised): 3.3 min on 16 vCPUs (AMD EPYC).", "Together these used 4.3 vCPU-hours."]}}